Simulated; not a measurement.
{"formula": "HfTiZn", "space_group": "P4/nmm", "property": "plasma frequency and Fermi velocity", "method": {"name": "r²SCAN", "program": "The DFT code and BoltzTraP2 26.3.1", "known_error": "In our tests on 28 metals, its plasma frequencies missed the measured ones by 13% in the median and were mostly too high, most of all in the magnets Fe and FeSn, at 1.7 and 2.6 times the measured."}, "notes": ["BoltzTraP2 interpolated the bands from 198 irreducible k-points. The sums over the Fermi surface are at 300 K, without spin–orbit coupling. The plasma frequency is Drude's, unscreened. All electrons are taken to have one mean free path λ, which isn't calculated. Correlations that make electrons heavier are left out."], "values": {"plasma_frequency_eV": 3.79, "rms_fermi_velocity_1e5_m_per_s": 3.32, "resistivity_times_mean_free_path_1e-16_ohm_m2": 12.3, "lowest_plasma_frequency_eV": 2.85, "highest_plasma_frequency_eV": 4.18, "resistivity_times_mean_free_path_along_best_axis_1e-16_ohm_m2": 10.3, "resistivity_times_mean_free_path_along_worst_axis_1e-16_ohm_m2": 20.2}, "structure": {"origin_choice": 2, "cell": {"a": 3.154, "c": 10.731}, "sites": [["Hf", "2c", 0.25, 0.25, 0.0981], ["Ti", "2c", 0.25, 0.25, 0.42], ["Zn", "2c", 0.25, 0.25, 0.7262]], "relaxed_in": "r²SCAN", "starting_structure": "a calculated one from the Open Quantum Materials Database"}, "ground_state": {"method": "r²SCAN", "program": "dft", "energy_above_hull_meV_per_atom": 9, "magnetic_order": "none"}, "notes_on_the_results": {"notes": ["The plasma frequency is 4.18 eV in the ab plane and 2.85 along c, with a root mean square of 3.79. On their own k-mesh, these sums have 0.89 states per eV and atom at the Fermi level.", "The resistivity times λ is 10.3 × 10⁻¹⁶ Ω m² in the ab plane and 20.2 along c, with a harmonic mean of 12.3."]}, "run_times": {"this_property": ["r²SCAN single point with band energies, 3 runs (6 atoms, 400 k-points): from 13 s (bands at 84 k-points) to 22 s (bands at 320 k-points) on 4 vCPUs (AMD EPYC), summing to 52 s.", "BoltzTraP2, band interpolation and Boltzmann transport, 2 runs (6 atoms, 4 bands): 4 s (84 irreducible k-points) and 4 s (198 irreducible k-points) on 4 vCPUs (AMD EPYC).", "Together these used 4.0 vCPU-minutes."]}}